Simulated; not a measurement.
{"formula": "Ca2Mg2GeSi", "space_group": "P4mm", "property": "point defect", "of": {"defect": "Si vacancy"}, "method": {"name": "DD-RSH-CAM supercell at one k-point, with the atoms held where r²SCAN left them after a search in PBEsol, and corrected for its size", "program": "VASP 6.6.1, with our DFT code for the band gap and the permittivities, and pydefect 0.10.1 for the correction", "known_error": "Seven anion vacancies' levels were 0.2 eV from measured ones on average."}, "notes": ["Charges from +4 to +2 were calculated, in a supercell of 48 atoms whose images lie 11.4 Å apart. There, at one mean-value k-point, away from Γ, VASP relaxed five defect structures with PBEsol, and then, with r²SCAN, the best at each charge that the defect held. A relaxation stops, often at its first step in the second functional, once it is predicted to gain under 4 meV more in the first or 8 meV in the second, and that gain is counted. One that runs out of steps may have up to 50 meV left. The size correction (after Kumagai and Oba) uses a static permittivity of 23 to 27 by axis, from our DFT code's perturbation theory with r²SCAN. That functional gives this crystal a direct gap of only 0.32 eV, so the permittivity is a rough one, from a coarse k-mesh that avoids the points of high symmetry.", "A shallow level's depth isn't the hybrid's own, since the model takes its mass and permittivity from the study in r²SCAN."], "caution": "Some of these results are doubtful; see the notes after them.", "values": {"host_band_gap_eV": 0.39, "stable_charges": [2, 1, 0], "further_charges_may_be_stable": true, "transition_levels": [{"charges": "+2/+1", "above_valence_band_eV": 0.34, "below_conduction_band_eV": 0.04, "kind": "shallow donor"}, {"charges": "+1/0", "above_valence_band_eV": 0.38, "below_conduction_band_eV": 0.01, "kind": "shallow donor"}]}, "structure": {"cell": {"a": 4.391, "c": 7.295}, "sites": [["Ca", "1a", 0, 0, 0], ["Ca", "1b", 0.5, 0.5, 0.3086], ["Mg", "2c", 0.5, 0, 0.6554], ["Ge", "1a", 0, 0, 0.4214], ["Si", "1b", 0.5, 0.5, 0.8853]], "relaxed_in": "r²SCAN", "starting_structure": "a calculated one from the Open Quantum Materials Database"}, "ground_state": {"method": "r²SCAN", "program": "our DFT code", "energy_above_hull_meV_per_atom": 24, "magnetic_order": "none"}, "notes_on_the_results": {"notes": ["Those differ slightly, which adds to the error of any difference between the runs, and can by itself fail a check.", "VASP then ran DD-RSH-CAM on one of the defect's structures and on the perfect cell, with the atoms held. Those are the states that were stable in r²SCAN or might become so, and the hybrid hasn't tested any other charge. The valence-band top is the perfect cell's highest level, moved by r²SCAN's step from its k-point to the true top, and the gap of 0.4 eV is DD-RSH-CAM's by our DFT code. DD-RSH-CAM's share of exact exchange falls from 100% at short range to 6% at long range, which is the inverse of the crystal's electronic permittivity, and is half way between at 0.4 Å.", "As the Fermi level rises through the gap, the defect's charge goes from +2 to +1, then 0. (+2/+1) is shallow: no supercell had that charge, and a hydrogen-like model with a calculated band mass of 0.52 free-electron masses binds it by roughly 0.044 eV. (+1/0) is shallow: no supercell had that charge, and a hydrogen-like model with a calculated band mass of 0.52 free-electron masses binds it by roughly 0.011 eV. No negative state was found to be stable in the gap.", "Counting from the valence-band top, the study from r²SCAN's energies, in HSE06's gap of 0.5 eV, has (+2/+1) shallow, about 0.044 eV from the conduction-band bottom by a hydrogen-like model; (+1/0) shallow, about 0.011 eV from the conduction-band bottom by a hydrogen-like model.", "At a charge of +2, its 4 nearest Mg (at first 2.76 Å away) move about 0.05 Å outwards, and its 5 nearest Ca (at first 3.09 to 3.22 Å away) move about 0.15 Å outwards.", "No run was made at a charge of +1 and 0, so a deeper state there isn't ruled out. No run was made at a negative charge, since the search stops where PBEsol shows no level of the defect's own for more electrons, so such a state isn't ruled out.", "The remaining notes are on the crystal's structure and ground state.", "In r²SCAN, a gap as narrow as this crystal's is often half the real one, or less."]}, "run_times": {"this_property": ["Our DFT code, r²SCAN DFPT permittivity and Born charges with their ground state (6 atoms, 294 k-points, further k-points of its own for the field's response): 96 s on 16 vCPUs (Intel Xeon).", "Our DFT code, RPA@r²SCAN dielectric matrix at one q-point with its ground state (6 atoms, 4 k-points, 1,262 empty bands, 150 eV screening cutoff): 27 s on 16 vCPUs (Intel Xeon).", "Our DFT code, DD-RSH-CAM single point (6 atoms, 108 k-points): 36 s on 16 vCPUs (Intel Xeon).", "Our DFT code, DD-RSH-CAM's screened stand-in single point with band energies, 6 runs (6 atoms, 108 k-points): from 57 s (bands at 3 k-points) to 2.0 min (bands at 4 k-points) on 16 vCPUs (Intel Xeon), summing to 7.7 min.", "Our DFT code, r²SCAN single point (6 atoms, 64 k-points): 7 s on 4 vCPUs (Intel Xeon).", "Our DFT code, HSE06 single point with band energies, 6 runs (6 atoms, 108 k-points): from 31 s (bands at 4 k-points) to 97 s (bands at 6 k-points) on 16 vCPUs, summing to 6.1 min.", "Our DFT code, r²SCAN single point with band energies (6 atoms, 128 k-points, bands at 4 k-points): 9 s on 4 vCPUs (Intel Xeon).", "Our DFT code, r²SCAN DFPT permittivity and Born charges with their ground state (6 atoms, 75 k-points): 3.2 min on 4 vCPUs (Intel Xeon).", "Our DFT code, r²SCAN DFPT Γ-point phonons with their ground state (6 atoms, 75 k-points): 10 min on 4 vCPUs (Intel Xeon).", "pydefect, finite-size charge corrections, 7 runs: 2 s each on 4 vCPUs, summing to 14 s.", "Its runs, timed or not, include those on the perfect crystal, and the semilocal search for the defect's structures."]}}